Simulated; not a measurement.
{"formula": "CaNiF5", "space_group": "C2/c", "property": "phonon spectrum", "method": {"name": "harmonic phonons by finite displacements in r²SCAN+U", "program": "Our DFT code for the forces and phonopy 4.13 for the interpolation, with our own scripts for the force constants and sums", "known_error": "In our tests of r²SCAN, 11 of 136 crystals with a measured structure had an imaginary mode, and in 7 crystals whose lowest mode was at 20i to 73i cm⁻¹, VASP's lay within 9 cm⁻¹ of it."}, "notes": ["The force constants are from frozen waves at 6 distinct wavevectors, on a superlattice that is at least 10 Å across.", "The LO–TO splitting is from Born charges and ε∞ found by perturbation theory in our DFT code with PBEsol+U, on the crystal as relaxed in PBEsol+U, with a U of 6.2 eV on Ni, so the longitudinal modes and the highest frequency are less sure than the rest.", "The optical frequencies at Γ are without the shift of the longitudinal modes.", "The zone's boundary is listed only where a wave doubles the cell.", "The dispersion's lines are in the reciprocal axes of the conventional cell, and run from Γ up to the wave that doubles the primitive cell. A point with * is interpolated, which is least sure for the lowest branches, and can make a real mode imaginary. At ζ = 0 the longitudinal modes have their shift for that direction.", "A negative frequency is an imaginary one.", "Wavevectors q are in the reciprocal axes of the conventional cell.", "The remaining notes are on the crystal's structure and ground state.", "In our tests on five chlorides and bromides, the gap in r²SCAN with a U was up to 1.5 eV too narrow. We have tested no fluoride, whose gap may be several eV too narrow.", "r²SCAN+U can choose the wrong magnetic order, or give one to a crystal that really has none."], "caution": "Some of these results are doubtful; see the notes after them.", "values": {"has_imaginary_modes": true, "most_imaginary_frequency_cm-1": -34, "most_imaginary_at": "q = (1/2, 1/2, 0)", "highest_frequency_cm-1": 724, "optical_frequencies_at_gamma_cm-1": [-1, 16, 51, 122, 148, 153, 156, 179, 189, 207, 211, 212, 224, 235, 244, 248, 259, 260, 263, 266, 281, 285, 289, 294, 324, 325, 328, 331, 372, 398, 431, 458, 498, 541, 541, 597, 603, 639, 661], "highest_longitudinal_frequency_at_gamma_cm-1": 724, "frequencies_at_zone_boundary_cm-1": {"q = (1/2, 1/2, 0)": [-34, 59, 82, 86, 88, 115, 118, 125, 142, 151, 151, 170, 194, 210, 226, 227, 234, 240, 242, 246, 260, 264, 274, 284, 290, 303, 309, 310, 321, 330, 345, 351, 386, 415, 460, 499, 577, 587, 597, 605, 640, 686], "q = (1, 0, 0)": [22, 47, 57, 59, 82, 100, 124, 149, 151, 155, 178, 189, 207, 209, 210, 219, 220, 235, 249, 253, 254, 263, 263, 265, 285, 292, 299, 326, 330, 332, 351, 372, 401, 459, 484, 499, 541, 543, 603, 608, 653, 661], "q = (0, 0, 1/2)": [36, 36, 72, 72, 78, 78, 119, 119, 129, 129, 183, 183, 211, 211, 225, 225, 236, 236, 245, 245, 272, 272, 278, 278, 294, 294, 310, 310, 323, 323, 371, 371, 414, 414, 502, 502, 542, 542, 603, 603, 664, 664], "q = (1/2, 1/2, 1/2)": [46, 75, 78, 78, 95, 110, 118, 129, 132, 134, 177, 180, 205, 206, 225, 230, 231, 233, 235, 239, 265, 266, 270, 278, 292, 294, 316, 320, 329, 333, 345, 348, 366, 376, 493, 498, 584, 588, 598, 604, 658, 662], "q = (1, 0, 1/2)": [69, 69, 73, 73, 93, 93, 134, 134, 151, 151, 179, 179, 207, 207, 221, 221, 224, 224, 229, 229, 261, 261, 272, 272, 293, 293, 324, 324, 331, 331, 366, 366, 410, 410, 501, 501, 543, 543, 604, 604, 663, 663]}, "dispersion_cm-1": {"(ζ, 0, 0)": {"ζ = 0": [-1, 0, 0, 0, 16, 51, 122, 148, 153, 156, 179, 189, 207, 212, 213, 224, 235, 248, 257, 260, 263, 266, 279, 281, 288, 289, 294, 324, 328, 331, 344, 372, 398, 431, 458, 498, 541, 541, 597, 603, 661, 724], "ζ = 1/2*": [-13, 36, 43, 55, 59, 99, 121, 133, 151, 156, 172, 192, 207, 208, 212, 234, 240, 247, 252, 253, 256, 262, 266, 271, 285, 294, 313, 322, 329, 331, 333, 373, 401, 455, 459, 506, 541, 544, 599, 606, 645, 702], "ζ = 1": [22, 47, 57, 59, 82, 100, 124, 149, 151, 155, 178, 189, 207, 209, 210, 219, 220, 235, 249, 253, 254, 263, 263, 265, 285, 292, 299, 326, 330, 332, 351, 372, 401, 459, 484, 499, 541, 543, 603, 608, 653, 661]}, "(0, ζ, 0)": {"ζ = 0": [-1, 0, 0, 0, 16, 51, 122, 149, 153, 156, 179, 189, 207, 211, 224, 230, 235, 244, 248, 259, 260, 263, 266, 281, 285, 293, 322, 325, 328, 331, 339, 372, 399, 431, 458, 498, 541, 597, 603, 613, 639, 663], "ζ = 1/2*": [18, 61, 64, 78, 85, 114, 129, 131, 138, 149, 156, 176, 194, 207, 221, 228, 238, 240, 240, 250, 261, 262, 270, 277, 284, 292, 302, 309, 331, 341, 342, 352, 384, 429, 460, 492, 576, 595, 596, 620, 647, 655], "ζ = 1": [22, 47, 57, 59, 82, 100, 124, 149, 151, 155, 178, 189, 207, 209, 210, 219, 220, 235, 249, 253, 254, 263, 263, 265, 285, 292, 299, 326, 330, 332, 351, 372, 401, 459, 484, 499, 541, 543, 603, 608, 653, 661]}, "(0, 0, ζ)": {"ζ = 0": [-1, 0, 0, 0, 16, 51, 122, 148, 156, 166, 179, 189, 207, 212, 212, 224, 235, 246, 248, 260, 262, 263, 266, 281, 289, 289, 294, 324, 325, 331, 372, 378, 398, 431, 498, 504, 541, 542, 597, 603, 661, 664], "ζ = 1/4*": [21, 40, 44, 46, 47, 70, 110, 136, 140, 165, 168, 199, 204, 212, 222, 223, 233, 241, 247, 249, 266, 269, 275, 280, 291, 292, 299, 321, 322, 329, 371, 375, 403, 426, 499, 504, 541, 542, 599, 604, 662, 664], "ζ = 1/2": [36, 36, 72, 72, 78, 78, 119, 119, 129, 129, 183, 183, 211, 211, 225, 225, 236, 236, 245, 245, 272, 272, 278, 278, 294, 294, 310, 310, 323, 323, 371, 371, 414, 414, 502, 502, 542, 542, 603, 603, 664, 664]}}, "density_of_states": {"bin_width_cm-1": 40, "percent_of_modes": [2, 8, 6, 8, 6, 14, 13, 8, 10, 4, 2, 1, 4, 2, 4, 3, 4, 1, 0], "percent_imaginary": 0.4}, "mean_frequency_cm-1": null, "zero_point_energy_meV_per_atom": null, "vibrational_entropy_J_per_K_mol_atoms": null, "isochoric_heat_capacity_J_per_K_mol_atoms": null}, "structure": {"cell": {"a": 8.871, "b": 6.215, "c": 7.71, "beta": 115.99}, "sites": [["Ca", "4e", 0, 0.4503, 0.25], ["Ni", "4a", 0, 0, 0], ["F", "4e", 0, 0.077, 0.25], ["F", "8f", 0.0107, 0.2934, 0.9721], ["F", "8f", 0.2226, 0.0163, 0.6146]], "relaxed_in": "r²SCAN+U (U = 2.4 eV on Ni)", "starting_structure": "a calculated one from the Materials Project"}, "ground_state": {"method": "r²SCAN+U", "program": "our DFT code", "energy_above_hull_meV_per_atom": 0, "magnetic_order": "antiferromagnetic"}, "notes_on_the_results": {"notes": ["There are imaginary modes at 2 of the 6 wavevectors that were calculated. The lowest calculated mode is 34i cm⁻¹ at q = (1/2, 1/2, 0). It has 100% of its kinetic energy on F. F moves furthest. So the crystal would distort at 0 K, unless zero-point motion prevents it. Heat can make such a structure stable, which harmonic phonons can't show.", "The sums over the modes don't count as values, since they need every mode to be real. With every imaginary mode, which is 0.4% of all, taken as a real one of the same size, the sums over the zone give a mean frequency of 291 cm⁻¹, a zero-point energy of 54.1 meV per atom, and at 298 K an entropy of 24.1 and a heat capacity of 20.7 J/(K·mol of atoms). The lowest gap in the spectrum runs from 524 to 541 cm⁻¹.", "The forces are those of its calculated antiferromagnetic order at 0 K."]}, "run_times": {"this_property": ["Our DFT code, r²SCAN+U single point, 107 runs (spin-polarised): from 21 s (14 atoms, 128 k-points) to 85 s (28 atoms, 64 k-points) on 16 vCPUs, summing to 89 min.", "Our DFT code, PBEsol+U single point, 4 runs (14 atoms, spin-polarised): from 9 s (32 k-points, light settings) to 15 s (60 k-points) on 4 vCPUs, summing to 48 s.", "Our DFT code, PBEsol+U single point (14 atoms, 245 k-points, spin-polarised): 24 s on 16 vCPUs (AMD EPYC).", "Our DFT code, PBEsol+U search for the lowest filling of the orbitals, 2 runs (14 atoms, 15 k-points, spin-polarised, light settings): 8 to 16 s each on 4 vCPUs (AMD EPYC).", "Our DFT code, PBEsol+U relaxation (14 atoms, 60 k-points, spin-polarised, 5 steps): 13 s on 16 vCPUs (AMD EPYC).", "Our DFT code, PBEsol+U single point with band energies, 2 runs (14 atoms, 245 k-points, spin-polarised): 22 s (bands at 85 k-points) and 29 s (bands at 190 k-points) on 16 vCPUs (AMD EPYC).", "Our DFT code, PBEsol+U DFPT permittivity and Born charges with their ground state (14 atoms, 75 k-points, further k-points of its own for the field's response, spin-polarised): 72 s on 16 vCPUs (AMD EPYC).", "phonopy, phonon spectrum and thermal properties from given force constants (14 atoms): 7 s on 4 vCPUs (AMD EPYC).", "phonopy, phonon density of states from given force constants (14 atoms): 4 s on 4 vCPUs (AMD EPYC).", "phonopy, phonon dispersion from given force constants (14 atoms): 2 s on 4 vCPUs (AMD EPYC).", "Together these used 24 vCPU-hours."]}}